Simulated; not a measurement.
{"formula": "TiTa2O6", "space_group": "P4_2/mnm", "property": "surface energy and work function", "of": {"face": "(0 0 1)", "termination": "half a plane of TiO2, with TaO2 at 1.56 Å beneath it as cut"}, "method": {"name": "r²SCAN on a slab", "program": "dft", "known_error": "In our r²SCAN tests on four faces of Fe and Ni, work functions were 0.25 to 1.0 eV too low, and Fe's mean surface energy matched measurement; other magnets' are untested."}, "notes": ["The slab was started in the crystal's magnetic order, and no other was tried at the face.", "The surface stress is rough: in our test on one face of a metal, it went from 0.8 to 1.9 N/m with the mesh and the thickness.", "The moments are sizes, for each element's outermost atoms, however deep those lie. Each is within a sphere whose radius is about 0.4 of its atom's shortest bond, so a change in that bond at the face changes the value by that alone.", "The cut leaves half of one plane on each side, and a face that ends in a whole plane can have very different values.", "The cut breaks 8.7 Ta–O (2.02 Å) and 8.7 Ti–O (2.09 Å) bonds per nm², for the two new faces together.", "The slab's atoms weren't shaken in DFT, so any distortion that orders the orbitals at the face may have been missed. In our tests with a U on six faces whose ions have a choice of orbitals, shaking lowered two surface energies, by 12 and 23%.", "The slab is bare and stoichiometric. A learned potential (PET-OMat) chose its cut and starting positions, from which r²SCAN relaxed it. A reconstruction may have been missed, and no other thickness was tried.", "The values leave out spin–orbit coupling.", "The remaining notes are on the crystal's structure and ground state.", "Without a U, r²SCAN can turn an insulating oxide or halide with moments into a metal.", "r²SCAN can give a metal moments that are too large, or that the real one lacks, and can choose the wrong order."], "caution": "Some of these results are doubtful; see the notes after them.", "values": {"surface_energy_J_per_m2": 1.16, "work_function_eV": 3.83, "tensile_surface_stress_averaged_over_directions_N_per_m": 2.2, "outer_atoms_move_out_from_slab_middle_A": {"O": {"least": -0.11, "greatest": 0.23}, "Ti": -0.4}, "moment_within_spheres_of_topmost_atoms_μB": {"Ti": 0.01}, "their_moment_within_spheres_in_the_crystal_μB": {"Ti": 0.9}}, "structure": {"cell": {"a": 4.796, "c": 9.064}, "sites": [["Ti", "2a", 0, 0, 0], ["Ta", "4e", 0, 0, 0.3288], ["O", "4f", 0.3093, 0.3093, 0], ["O", "8j", 0.295, 0.295, 0.3276]], "relaxed_in": "r²SCAN", "starting_structure": "a calculated one from the Alexandria database", "slab": {"atoms": 72, "thickness_A": 18.1, "surface_cell": {"a": 4.8, "b": 9.59, "gamma": 90.0}}}, "ground_state": {"method": "r²SCAN", "program": "dft", "energy_above_hull_meV_per_atom": 24, "magnetic_order": "antiferromagnetic"}, "notes_on_the_results": {"notes": ["In r²SCAN+U (U = 1.4 eV on Ti) the crystal has a gap of 0.43 eV. Here it's relaxed and cut without the U, which our slabs keep only for closed shells, or for magnets with a clear gap. The slab's d or f electrons may still have settled in other orbitals than the crystal's, which isn't checked directly."]}, "run_times": {"this_property": ["The learned potential PET-OMat, first guess at the structure, which DFT may not use (36 atoms): 10 s on 4 vCPUs (Intel Xeon).", "The learned potential PET-OMat, screening and relaxations of candidate slabs, 5 runs: from 8 s (at most 96 atoms) to 6.9 min (at most 170 atoms, 8 faces) on 16 vCPUs, summing to 12 min.", "r²SCAN relaxation in a fixed cell, 5 runs (spin-polarised, cell with vacuum): from 3.1 min (108 atoms, 16 k-points, 9 steps) to 13 min (144 atoms, 16 k-points, 11 steps) on 16 vCPUs, summing to 32 min.", "r²SCAN single point, 6 runs (spin-polarised): from 1.7 min (36 atoms, 504 k-points) to 14 min (144 atoms, 25 k-points, cell with vacuum) on 16 vCPUs, summing to 27 min.", "r²SCAN single point with band energies, 2 runs (bands at 14 k-points, spin-polarised, cell with vacuum): 3.6 min (108 atoms, 36 k-points) and 14 min (144 atoms, 25 k-points) on 16 vCPUs.", "Together these used 24 vCPU-hours.", "These runs were for 3 cuts of its faces together."]}}